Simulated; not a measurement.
{"formula": "NiFe2O4", "space_group": "Imma", "property": "electric field gradients and quadrupole couplings", "method": {"name": "r²SCAN+U (U = 2.4 eV on Ni and 2.5 eV on Fe)", "program": "our DFT code", "known_error": "In our tests on 74 crystals, none a known magnet or with a U, 83 quadrupole couplings lay typically 10% from the measured ones, but small ones can be far off, and in four salts with nearly degenerate d orbitals Fe's Mössbauer splittings were mostly 1.6 to 3 times too large."}, "notes": ["The gradients are for atoms at rest. Vzz is the tensor's principal value of largest size. A coupling is the size of eQVzz/h, for the isotope's tabulated quadrupole moment Q (Stone, IAEA, INDC(NDS)-0833, 2021). A site's number counts its element's sites in the structure's order.", "The gradient at Ni is less sure than the known error says. In our repeats of gradients over 0.3 × 10²¹ V/m² that passed our other checks, our DFT code's and VASP's sizes differed by over a quarter at 17 of 48 sites of Ni and 12 of 44 of Ir, against 4% of all others.", "The gradients are those of the magnetic state, whose order, uneven filling of the orbitals or slight distortion can give a site a gradient or an asymmetry that the structure's symmetry forbids. Where it makes a site's atoms differ, the largest is given. An NQR line leaves out the hyperfine field of that order, which would split it.", "The remaining notes are on the crystal's structure and ground state.", "In our tests on oxides, the gap in r²SCAN with a U missed measured ones by 0.5 eV on average, and was about as often too wide as too narrow.", "r²SCAN+U can choose the wrong magnetic order, or give one to a crystal that really has none."], "structure": {"cell": {"a": 5.931, "b": 5.904, "c": 8.333}, "sites": [["Ni", "4a", 0, 0, 0], ["Fe", "4c", 0.25, 0.25, 0.25], ["Fe", "4e", 0, 0.25, 0.6211], ["O", "8h", 0, 0.0145, 0.2481], ["O", "8i", 0.2411, 0.25, 0.0095]], "relaxed_in": "r²SCAN+U (U = 2.4 eV on Ni and 2.5 eV on Fe)", "starting_structure": "a calculated one from the Materials Project"}, "values": {"sites": {"Ni": {"Vzz_1e21_V_per_m2": 1.38, "asymmetry": 0.16, "isotope": "61Ni", "quadrupole_coupling_size_MHz": 5.4, "highest_NQR_line_MHz": 2.71}, "Fe1": {"Vzz_1e21_V_per_m2": -1.96, "asymmetry": 0.13}, "Fe2": {"Vzz_1e21_V_per_m2": -1.13, "asymmetry": 0.7}, "O1": {"Vzz_1e21_V_per_m2": 3.15, "asymmetry": 0.22, "Vzz_axis": "towards a neighbouring Fe", "isotope": "17O", "quadrupole_coupling_size_MHz": 1.95, "highest_NQR_line_MHz": 0.579}, "O2": {"Vzz_1e21_V_per_m2": 3.1, "asymmetry": 0.18, "Vzz_axis": "towards a neighbouring Fe", "isotope": "17O", "quadrupole_coupling_size_MHz": 1.92, "highest_NQR_line_MHz": 0.571}}}, "ground_state": {"method": "r²SCAN+U", "program": "our DFT code", "energy_above_hull_meV_per_atom": 0, "magnetic_order": "ferrimagnetic"}, "notes_on_the_results": {"notes": ["By Löwdin's projections, O1's p orbital along the axis of Vzz holds 1.70 electrons, and the two across it 1.76 each on average; O2's p orbital along the axis of Vzz holds 1.69 electrons, and the two across it 1.76 each on average. These counts move charge from anions to cations, so they compare only between sites with like neighbours, and to about 0.03 electron. In our tests an imbalance of under 0.2 electron followed the gradient poorly."]}, "run_times": {"this_property": ["Our DFT code, r²SCAN+U single point with electric field gradients (14 atoms, 300 k-points, spin-polarised): 18 s on 16 vCPUs (AMD EPYC).", "Our DFT code, r²SCAN+U single point (14 atoms, 300 k-points, spin-polarised): 24 s on 16 vCPUs (AMD EPYC).", "Together these used 11 vCPU-minutes."]}}